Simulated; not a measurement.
{"formula": "Ca3SeS2", "space_group": "Immm", "property": "Bader charges", "method": {"name": "r²SCAN, with Bader's analysis of the density", "program": "our DFT code", "known_error": "In our tests on over 100 crystals, our DFT code's and VASP's mean charges of an element differed by 0.01 e in the median, and by about 0.3 e at most, in perchlorates, where our DFT code's match a calculation with all the electrons."}, "notes": ["A Bader charge is not an oxidation state: in a salt it's usually smaller, and in an alloy it also counts how the atoms share the space.", "Our own script averages the atoms' charges, and gives any maximum of the density on a bond between two like atoms of a non-metal or metalloid to those atoms.", "The remaining notes are on the crystal's structure and ground state.", "The gap in r²SCAN is typically 20 to 30% too narrow, by our tests."], "structure": {"cell": {"a": 4.08, "b": 5.783, "c": 12.256}, "sites": [["Ca", "2a", 0, 0, 0], ["Ca", "4i", 0, 0, 0.3273], ["Se", "2d", 0.5, 0, 0.5], ["S", "4j", 0.5, 0, 0.1661]], "relaxed_in": "r²SCAN", "starting_structure": "a calculated one from the Alexandria database"}, "values": {"mean_charges_e": {"Ca": 1.52, "Se": -1.49, "S": -1.53}, "mean_basin_volumes_Å3": {"Ca": 13.5, "Se": 36.7, "S": 33.7}}, "ground_state": {"method": "r²SCAN", "program": "our DFT code", "energy_above_hull_meV_per_atom": 9, "magnetic_order": "none"}, "run_times": {"this_property": ["Our DFT code, r²SCAN single point with Bader charges (6 atoms, 243 k-points): 7 s on 4 vCPUs (AMD EPYC)."]}}